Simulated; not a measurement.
{"formula": "DyGa", "space_group": "Cmcm", "property": "shifts of the vibrations at Γ with pressure", "method": {"name": "harmonic modes at Γ, from force constants by displacements in r²SCAN, in cells with 2% less and more volume, with the shape and atoms relaxed, in the same magnetic order", "program": "Our DFT code, with our own scripts for the modes and their slopes", "known_error": "In our only test on a metal, Sb, the slope was nearly twice the measured one, while in 14 insulators without moments, half of 62 measured slopes, all under 10 cm⁻¹ per GPa, were met within 0.4."}, "notes": ["A Grüneisen parameter is −d ln ν/d ln V, and a slope is that times the frequency over the bulk modulus, both at zero pressure and 0 K.", "In our tests, two codes' Grüneisen parameters differed by up to 0.15 for lines above 170 cm⁻¹, and mostly by up to 0.4 for those from 90 to 150, and none under 90 was compared. For a line near 90 cm⁻¹ that pressure softens fast, they were −5.9 and −4.4.", "In our tests on 20 non-magnetic metals in r²SCAN, 1.5 times the k-points along each axis changed the highest line's Grüneisen parameter by 3% or less in 18, and by 10 and 14% in the other two.", "The k-points can move a metal's low modes far: in our tests a denser mesh raised one by half in one metal, and made a large imaginary one real in another.", "Our tests of these vibrations against measurement had no crystal with a partly filled 4f shell in the core.", "The remaining notes are on the crystal's structure and ground state.", "Dy is calculated as trivalent, with its 4f electrons held in the core, so their moment and levels are left out. Its PAW file is pslibrary's, regenerated with an added f projector that was set by agreement with VASP."], "caution": "Some of these results are doubtful; see the notes after them.", "structure": {"cell": {"a": 4.311, "b": 10.823, "c": 4.051}, "sites": [["Dy", "4c", 0, 0.1391, 0.25], ["Ga", "4c", 0, 0.4254, 0.25]], "relaxed_in": "r²SCAN", "starting_structure": "a measured one from the Crystallography Open Database"}, "values": {"highest_mode_slope_cm-1_per_GPa": 4.1, "highest_mode_gruneisen_parameter": 1.51, "least_gruneisen_parameter_of_modes_from_50_cm-1": 0.9, "modes": [{"frequency_cm-1": 84, "symmetry": "B1g", "allowed_in": "Raman", "gruneisen_parameter": 1.4, "slope_cm-1_per_GPa": 1.6, "kinetic_energy_and_motion": "Dy 78%, Ga 22%"}, {"frequency_cm-1": 93, "symmetry": "B3g", "allowed_in": "Raman", "gruneisen_parameter": 0.9, "slope_cm-1_per_GPa": 1.1, "kinetic_energy_and_motion": "Dy 94%"}, {"frequency_cm-1": 103, "symmetry": "Ag", "allowed_in": "Raman", "gruneisen_parameter": 1.4, "slope_cm-1_per_GPa": 1.9, "kinetic_energy_and_motion": "Dy 96%"}, {"frequency_cm-1": 132, "symmetry": "B2u", "allowed_in": "infrared", "gruneisen_parameter": 1.9, "slope_cm-1_per_GPa": 3.4, "kinetic_energy_and_motion": "Ga 70%, Dy 30%"}, {"frequency_cm-1": 133, "symmetry": "B1u", "allowed_in": "infrared", "gruneisen_parameter": 1.5, "slope_cm-1_per_GPa": 2.8, "kinetic_energy_and_motion": "Ga 70%, Dy 30%"}, {"frequency_cm-1": 144, "symmetry": "B1g", "allowed_in": "Raman", "gruneisen_parameter": 1.6, "slope_cm-1_per_GPa": 3.2, "kinetic_energy_and_motion": "Ga 78%, Dy 22%"}, {"frequency_cm-1": 147, "symmetry": "B3u", "allowed_in": "infrared", "gruneisen_parameter": 1.7, "slope_cm-1_per_GPa": 3.3, "kinetic_energy_and_motion": "Ga 70%, Dy 30%"}, {"frequency_cm-1": 182, "symmetry": "Ag", "allowed_in": "Raman", "gruneisen_parameter": 1.52, "slope_cm-1_per_GPa": 3.8, "kinetic_energy_and_motion": "Ga 96%"}, {"frequency_cm-1": 201, "symmetry": "B3g", "allowed_in": "Raman", "gruneisen_parameter": 1.51, "slope_cm-1_per_GPa": 4.1, "kinetic_energy_and_motion": "Ga 94%"}], "bulk_modulus_GPa": 74, "percent_change_of_axes_for_1_percent_of_volume": {"a": 0.35, "b": 0.32, "c": 0.33}}, "ground_state": {"method": "r²SCAN", "program": "our DFT code", "energy_above_hull_meV_per_atom": 0, "magnetic_order_without_4f_moments": "ferromagnetic"}, "notes_on_the_results": {"notes": ["If it's really a metal, free electrons largely hide the infrared lines.", "A separate calculation of its harmonic spectrum, by frozen waves, found no imaginary mode at its own wavevectors.", "The remaining notes are on the crystal's structure and ground state.", "DFT often gives a metal weak moments, outside its 4f shells, that the real one lacks, so this one's may not be real. In the real crystal, ordered 4f spins can induce such weak moments, and set their order."]}, "run_times": {"this_property": ["Our DFT code, r²SCAN relaxation in a fixed cell, 6 runs (4 atoms, 2,160 k-points, spin-polarised): from 18 s (1 step) to 40 s (3 steps) on 16 vCPUs (AMD EPYC), summing to 3.1 min.", "Our DFT code, r²SCAN finite-difference Γ-point phonons with their ground state, 3 runs (4 atoms, 2,048 k-points, spin-polarised): 5.2 to 8.7 min each on 16 vCPUs (Intel Xeon), summing to 19 min.", "Together these used 6.0 vCPU-hours."]}}